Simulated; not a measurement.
{"formula": "C11H9ClCuN9", "space_group": "P2_1/m", "property": "effective masses", "method": {"name": "r²SCAN+rVV10 without spin–orbit coupling or phonons, as the bare bands' conductivity masses, averaged over each edge's carriers at 300 K", "program": "The DFT code and BoltzTraP2 26.3.1"}, "notes": ["A carrier's mass is the harmonic mean over directions.", "The distance to the next band is the least at one k-point, among the states within 0.1 eV of the edge.", "The moments are held in their order, which a real crystal may have lost at 300 K. Another order, even of nearly the same energy, can halve or double a heavy mass.", "Values are capped at 50 mₑ. A heavier mass is only rough, and the interpolation's noise can make it far too light.", "The remaining notes are on the crystal's structure and ground state.", "Without a U, the gap in r²SCAN+rVV10 of a compound with moments on an open d shell can be several times too narrow.", "r²SCAN+rVV10 can choose the wrong magnetic order, or give one to a crystal that really has none."], "caution": "Some of these results are doubtful; see the notes after them.", "values": {"electron_mass_mₑ": 6.0, "electron_masses_by_direction_mₑ": {"along b": 2.3, "along a": 15, "normal to the ab plane": "over 50"}, "electron_density_of_states_mass_mₑ": 6.2, "effective_density_of_conduction_states_at_300_K_per_cm3": 3.9e+20, "distance_to_the_next_conduction_band_of_its_spin_eV": 0.0, "hole_mass_mₑ": 12, "hole_masses_by_direction_mₑ": {"along b": 4.8, "at 25° from a": 43, "at 10° from [101]": "over 50"}, "hole_density_of_states_mass_mₑ": 7.7, "effective_density_of_valence_states_at_300_K_per_cm3": 5.3e+20, "distance_to_the_next_valence_band_of_its_spin_eV": 0.0}, "structure": {"cell": {"a": 3.765, "b": 14.744, "c": 11.267, "beta": 93.69}, "sites": [["Cu", "2e", 0.0964, 0.25, 0.2091], ["C", "2e", 0.5398, 0.25, 0.5713], ["C", "4f", -0.0388, 0.0331, 0.8056], ["C", "4f", 0.1117, 0.606, 0.1092], ["C", "4f", 0.112, 0.5938, 0.6608], ["C", "4f", 0.2148, 0.6711, 0.589], ["C", "4f", 0.3785, 0.6679, 0.4819], ["N", "2e", 0.8605, 0.25, 0.3605], ["N", "4f", 0.0974, 0.1146, 0.2497], ["N", "4f", 0.1735, 0.049, 0.1748], ["N", "4f", 0.1419, 0.0555, 0.7102], ["N", "4f", 0.2173, 0.5108, 0.636], ["H", "2e", 0.4057, 0.25, 0.6535], ["H", "4f", 0.2754, 0.581, 0.0402], ["H", "4f", 0.1345, 0.1335, 0.9332], ["H", "4f", 0.2491, 0.6621, 0.156], ["H", "4f", 0.4455, 0.6033, 0.4436], ["Cl", "2e", 0.5349, 0.25, 0.0802]], "relaxed_in": "r²SCAN+rVV10", "starting_structure": "a measured one from the Crystallography Open Database"}, "ground_state": {"method": "r²SCAN+rVV10", "program": "dft", "energy_above_hull_meV_per_atom": 352, "magnetic_order": "antiferromagnetic"}, "notes_on_the_results": {"notes": ["Electrons: 2.34 mₑ along b, 14.8 along a and over 420 normal to the ab plane, with a harmonic mean of 6.03. Their density-of-states mass, with all bands and valleys, is 6.18 mₑ. At the edge's own wavevector, the next band of its spin lies 0.14 eV higher. Among the states within 0.1 eV of the edge, that vertical distance falls to zero.", "Holes: 4.78 mₑ along b, 42.7 at 25° from a and 65 at 10° from [101], with a harmonic mean of 12.1. Their density-of-states mass, with all bands and valleys, is 7.68 mₑ. At the edge's own wavevector, the next band of its spin lies 0.10 eV lower. Among the states within 0.1 eV of the edge, that vertical distance falls to zero.", "The gap of these bands, 0.19 eV, is well under HSE06's, 0.37, but HSE06 can overstate the gaps of such compounds, so either may be the nearer.", "The magnetic cell is twice as large as the crystal's primitive cell. That folds the bands, so the next band can be the same one, brought from another wavevector.", "The remaining notes are on the crystal's structure and ground state.", "The crystal's relaxation moved far from the starting structure.", "Its volume ends 8% smaller than in the measured structure from which it began. The calculation leaves out thermal and zero-point expansion."], "on_the_method": {"known_error": "We have no test on magnets or on bands as narrow as its electrons' and holes', whose masses depend strongly on the functional, and whose real carriers often hop as small polarons."}}, "run_times": {"this_property": ["r²SCAN+rVV10 single point with band energies, 6 runs (124 atoms, 80 k-points, spin-polarised): from 1.7 min (bands at 2 k-points) to 15 min (bands at 320 k-points) on 16 vCPUs (AMD EPYC), summing to 42 min.", "BoltzTraP2, band interpolation and Boltzmann transport (124 atoms, 20 bands, 223 irreducible k-points): 3 s on 4 vCPUs (AMD EPYC).", "Together these used 11 vCPU-hours."]}}